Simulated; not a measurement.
{"material": "P-31c Ti₃O(0001) on Im-3m K(110)", "family": "joints between two conductors", "design": {"substrate": "K", "film": "Ti3O", "fit": 1}, "method": "One abrupt interface between two stoichiometric slabs in vacuum, at 0 K, with the film strained to the substrate. Indices are on the axes of each space group's standard setting. Each crystal was relaxed beforehand in r²SCAN+rVV10 in VASP. The learned potential PET-MAD ranked its faces and endings, and with D3 chose the arrangement, and but for magnetic metals and some other magnets set the film's thinning and inner displacements and each slab's far face, which DFT holds as they are. r²SCAN+rVV10 in our DFT code (PAW, 480 eV, dipole correction) relaxed up to 6 Å on each side of the interface, and the same atoms of each slab alone, for up to three pairs of endings. The values are those of the pair with the highest work of separation less the cost of its two cuts, which is the potential's less what the bare slabs gain in DFT.", "check_against_measurements": {"summary": "The works were compared with published values for 30 pairs. The 6 pairs of solid elements, whose values rest on estimated surface energies, were 0.27 J/m² off (root mean square), but the 24 of a metal on a carbide, nitride or boride, mostly measured as liquid drops and then raised by 28% (the median by which the solid metals' calculated surface energies exceed their liquids' measured surface tensions), were 1.3 J/m² too high on average, and their differences hardly beat predicting none (1.15 against 1.26 J/m²). The work functions of 41 faces, nearly all of elements, were 0.31 eV off, and 0.11 eV too low on average. Works between other compounds, and the distance, are unchecked. About a fifth of the library was added after this comparison: most of its magnets, ordered alloys and semimetals, every crystal of over 24 atoms, and those with Pr, Nd or a noble gas.", "properties": {"work of separation": {"bar": "missed, with an error in a change of 1.18 J/m², against a bar of 0.45 and 1.44 for predicting no change", "least_change_taken_as_resolved": "1.45 J/m²"}, "contact potential": {"bar": "missed, with an error in a change of 0.41 eV, against a bar of 0.30 and 0.82 for predicting no change", "least_change_taken_as_resolved": "0.45 eV"}}}, "warnings": ["Nothing tests how far the two crystals would react in time, or whether this interface could be grown. Other faces, endings or oxygen contents can give very different values."], "substrate": {"formula": "K", "space_group": "Im-3m", "lattice_lengths_A": [5.304, 5.304, 5.304], "face": "(110)", "cells_in_the_ending": 1, "outer_planes_before_relaxing": "K, K at 3.8 Å", "bare_work_function_eV": 2.43}, "film": {"formula": "Ti3O", "space_group": "P-31c", "lattice_lengths_A": [5.127, 5.127, 9.462], "face": "(0001)", "cells_in_the_ending": 1, "outer_planes_before_relaxing": "Ti₃, Ti₃ at 2.2 Å", "on_the_relaxed_bare_face": "each element's outermost atom lies at a depth of 0.0 Å for Ti and 3.4 Å for O", "note": "The lattice lengths are the unstrained crystal's, and the bare levels the strained film's.", "bare_work_function_eV": 4.54}, "fit": "5 cells of Ti₃O(0001) on 6 of K(110), with [1-100] along [1-1-1], in 119.4 Å² and 144 atoms; the film is strained by +3.5% and +1.4% in the plane and −1.4% along its normal", "values": {"work_of_separation_J_per_m2": 1.0, "shortest_distance_across_A": 3.36, "contact_potential_eV": 2.11}, "standard_errors": {"work_of_separation_J_per_m2": 0.1, "contact_potential_eV": 0.25, "shortest_distance_across_A": 0.41}, "definitions": {"work_of_separation_J_per_m2": "The energy to part the interface into two relaxed slabs, with the film still strained.", "shortest_distance_across_A": "The shortest distance between an atom of the substrate and one of the film.", "contact_potential_eV": "The film's work function less the substrate's, on the bare faces that join.", "standard_errors": "Rough allowances for tied endings, a field in a slab, charge in r²SCAN's bands or a semimetal's gap on the k-mesh. They aren't statistical, and leave out the method's own error."}, "search": ["the learned potential PET-MAD, with D3's dispersion, relaxed 48 placings of 3 pairs of endings, and has a work of separation of 0.94 J/m² for this one", "Ti₃O ends, before relaxing and in one cell of its face, in Ti₃, Ti₃ at 2.2 Å"], "other_endings": ["in the same DFT with Ti₃O ending in O, Ti₃ at 1.3 Å (the cut goes through a plane of O₂, and leaves it partly filled, with O), which ranks 0.05 J/m² behind: contact potential +1.61 eV and work of separation 0.79 J/m², with a bare work function of 4.04 eV for Ti₃O and O–K nearest across (its joined cell's furthest atom, of K, moved 0.85 Å)", "in the same DFT with Ti₃O ending in O₂, Ti₃ at 1.3 Å, which ranks 0.18 J/m² behind: contact potential +2.04 eV and work of separation 0.82 J/m², with a bare work function of 4.48 eV for Ti₃O and O–K nearest across (its joined cell's furthest atom, of K, moved 0.97 Å; less sure, for a slab that may have changed form)", "another pair of endings ties with the first, in this ranking or in the potential's alone, so its values could have come first"], "bonding": "shortest distance across 3.36 Å (Ti–K, the film's atom first); contacts within 1.17 times their covalent radii and 0.7 Å of both atoms' shortest: Ti–K 11.7 per nm² at 3.36–4.07 Å", "structure": {"cell_A": [[9.187, 0.0, 0.0], [-4.593, 12.992, 0.0], [0.0, 0.0, 40.32]], "symbols": "K K K K K K K K K K K K K K K K K K K K K K K K O O Ti Ti Ti Ti Ti Ti O O Ti Ti Ti Ti Ti Ti O O Ti Ti Ti Ti Ti Ti O O Ti Ti Ti Ti Ti Ti O O Ti Ti Ti Ti Ti Ti O O Ti Ti Ti Ti Ti Ti O O Ti Ti Ti Ti Ti Ti O O Ti Ti Ti Ti Ti Ti O O Ti Ti Ti Ti Ti Ti O O Ti Ti Ti Ti Ti Ti O O Ti Ti Ti Ti Ti Ti O O Ti Ti Ti Ti Ti Ti O O Ti Ti Ti Ti Ti Ti O O Ti Ti Ti Ti Ti Ti O O Ti Ti Ti Ti Ti Ti", "substrate_atoms": 24, "positions_from_the_learned_potential_A": [[1.53, 2.16, 6.73], [0.0, -0.0, 10.47], [1.51, 2.2, 14.2], [-4.41, 12.84, 17.96], [0.0, 6.49, 6.73], [-1.53, 4.33, 10.47], [-0.07, 6.51, 14.17], [-1.4, 4.13, 17.92], [-1.53, 10.83, 6.73], [6.12, 8.66, 10.47], [-1.6, 10.84, 14.17], [-2.97, 8.47, 17.92], [6.13, 2.16, 6.73], [4.59, -0.0, 10.47], [6.09, 2.18, 14.16], [0.11, 12.91, 17.94], [4.59, 6.49, 6.73], [3.06, 4.33, 10.47], [4.53, 6.52, 14.13], [3.18, 4.47, 17.96], [3.06, 10.83, 6.73], [1.53, 8.66, 10.47], [3.0, 10.85, 14.18], [1.62, 8.61, 17.94], [6.25, 1.41, 33.59], [3.2, 11.81, 33.59], [4.72, 11.05, 32.67], [1.76, 10.9, 32.67], [7.68, 0.51, 32.67], [7.78, 2.3, 30.41], [1.62, 2.33, 30.42], [-4.42, 12.73, 30.43], [6.25, 1.44, 29.21], [0.12, 1.44, 29.21], [7.78, 0.59, 27.99], [1.6, 0.55, 27.98], [0.17, 3.15, 27.98], [-4.47, 12.7, 25.79], [1.7, 12.75, 25.79], [3.13, 10.15, 25.8], [6.24, 1.47, 24.55], [3.18, 11.86, 24.55], [4.71, 11.01, 23.34], [1.7, 10.96, 23.32], [7.72, 0.58, 23.34], [7.78, 2.33, 21.17], [1.63, 2.35, 21.14], [-4.49, 12.76, 21.23], [1.65, 9.21, 33.59], [3.2, 6.62, 33.59], [4.72, 5.85, 32.67], [1.76, 5.7, 32.67], [3.09, 8.3, 32.67], [3.19, 10.09, 30.41], [-2.97, 10.12, 30.42], [4.77, 7.53, 30.43], [1.66, 9.23, 29.21], [4.72, 9.24, 29.21], [3.19, 8.39, 27.99], [6.2, 8.34, 27.98], [4.77, 10.95, 27.98], [4.71, 7.51, 25.78], [1.7, 7.56, 25.79], [3.14, 4.96, 25.8], [1.64, 9.26, 24.55], [3.19, 6.66, 24.56], [4.71, 5.83, 23.34], [1.7, 5.77, 23.34], [3.13, 8.37, 23.33], [3.19, 10.14, 21.15], [-2.94, 10.18, 21.16], [4.68, 7.56, 21.17], [-2.94, 11.81, 33.59], [-1.39, 9.21, 33.59], [0.13, 8.45, 32.67], [-2.83, 8.3, 32.67], [-1.5, 10.9, 32.67], [-1.4, 12.69, 30.41], [1.62, 12.72, 30.42], [0.17, 10.13, 30.43], [-2.93, 11.83, 29.21], [0.12, 11.84, 29.21], [-1.4, 10.98, 27.99], [1.6, 10.94, 27.98], [4.77, 0.55, 27.98], [0.12, 10.11, 25.78], [-2.89, 10.15, 25.79], [-1.46, 7.56, 25.79], [-2.95, 11.86, 24.55], [-1.41, 9.26, 24.54], [0.12, 8.42, 23.33], [-2.88, 8.37, 23.31], [-1.46, 10.98, 23.33], [-1.42, 12.76, 21.18], [1.65, 12.74, 21.18], [0.09, 10.17, 21.16], [1.65, 4.01, 33.59], [3.2, 1.42, 33.59], [4.72, 0.65, 32.67], [1.76, 0.51, 32.67], [3.09, 3.11, 32.67], [3.19, 4.89, 30.41], [6.21, 4.92, 30.42], [4.77, 2.34, 30.43], [1.66, 4.04, 29.21], [4.72, 4.04, 29.21], [3.19, 3.19, 27.99], [6.2, 3.15, 27.98], [4.77, 5.75, 27.98], [4.71, 2.32, 25.78], [1.7, 2.36, 25.79], [-1.46, 12.76, 25.8], [1.65, 4.06, 24.55], [3.19, 1.47, 24.55], [4.71, 0.62, 23.33], [1.7, 0.58, 23.33], [3.13, 3.17, 23.32], [3.18, 4.97, 21.21], [6.22, 4.98, 21.17], [4.72, 2.36, 21.15], [6.25, 6.61, 33.59], [-1.39, 4.02, 33.59], [0.13, 3.25, 32.67], [6.35, 3.11, 32.67], [-1.5, 5.71, 32.67], [-1.4, 7.49, 30.41], [1.62, 7.52, 30.42], [0.17, 4.93, 30.43], [6.25, 6.63, 29.21], [0.12, 6.64, 29.21], [-1.4, 5.79, 27.99], [1.6, 5.75, 27.98], [0.17, 8.35, 27.98], [0.12, 4.9, 25.78], [6.29, 4.96, 25.79], [7.73, 2.36, 25.8], [6.24, 6.67, 24.55], [-1.41, 4.06, 24.55], [0.12, 3.22, 23.32], [6.29, 3.18, 23.32], [-1.45, 5.77, 23.33], [-1.39, 7.53, 21.15], [1.65, 7.54, 21.2], [0.13, 4.96, 21.18]], "relaxed_positions_A": [[1.53, 2.16, 6.73], [0.0, 0.0, 10.47], [1.51, 2.18, 14.13], [-4.46, 12.83, 17.9], [0.0, 6.49, 6.73], [-1.53, 4.33, 10.47], [-0.04, 6.51, 14.11], [-1.4, 4.18, 17.86], [-1.53, 10.83, 6.73], [6.12, 8.66, 10.47], [-1.58, 10.84, 14.12], [-2.96, 8.49, 17.87], [6.13, 2.16, 6.73], [4.59, 0.0, 10.47], [6.1, 2.19, 14.09], [0.1, 13.0, 17.86], [4.59, 6.49, 6.73], [3.06, 4.33, 10.47], [4.55, 6.52, 14.08], [3.16, 4.33, 17.88], [3.06, 10.83, 6.73], [1.53, 8.66, 10.47], [3.02, 10.85, 14.1], [1.61, 8.62, 17.88], [6.24, 1.42, 33.64], [3.2, 11.82, 33.64], [4.72, 11.05, 32.72], [1.76, 10.9, 32.72], [7.68, 0.51, 32.71], [7.78, 2.3, 30.46], [1.61, 2.33, 30.47], [-4.43, 12.73, 30.47], [6.25, 1.44, 29.26], [0.12, 1.45, 29.26], [7.78, 0.59, 28.04], [1.6, 0.55, 28.03], [0.17, 3.15, 28.03], [-4.48, 12.72, 25.81], [1.7, 12.75, 25.83], [3.13, 10.16, 25.84], [6.23, 1.48, 24.6], [3.18, 11.86, 24.6], [4.71, 11.0, 23.38], [1.71, 10.96, 23.33], [7.71, 0.57, 23.36], [7.8, 2.35, 21.18], [1.63, 2.34, 21.15], [-4.49, 12.76, 21.26], [1.65, 9.21, 33.64], [3.2, 6.62, 33.64], [4.72, 5.85, 32.72], [1.76, 5.71, 32.72], [3.08, 8.31, 32.71], [3.18, 10.09, 30.46], [-2.98, 10.12, 30.47], [4.76, 7.54, 30.47], [1.65, 9.24, 29.26], [4.71, 9.24, 29.26], [3.19, 8.39, 28.04], [6.19, 8.35, 28.03], [4.76, 10.95, 28.03], [4.71, 7.52, 25.81], [1.7, 7.56, 25.83], [3.13, 4.96, 25.84], [1.64, 9.27, 24.6], [3.19, 6.66, 24.6], [4.71, 5.82, 23.38], [1.7, 5.77, 23.37], [3.13, 8.37, 23.35], [3.22, 10.16, 21.17], [-2.96, 10.17, 21.19], [4.69, 7.56, 21.19], [-2.95, 11.81, 33.64], [-1.4, 9.22, 33.64], [0.12, 8.45, 32.72], [-2.84, 8.31, 32.72], [-1.51, 10.9, 32.71], [-1.41, 12.69, 30.46], [1.61, 12.72, 30.47], [0.17, 10.13, 30.47], [-2.94, 11.83, 29.26], [0.12, 11.84, 29.26], [-1.41, 10.99, 28.04], [1.6, 10.95, 28.03], [4.76, 0.55, 28.03], [0.11, 10.12, 25.81], [-2.89, 10.15, 25.83], [-1.46, 7.56, 25.83], [-2.95, 11.86, 24.6], [-1.41, 9.26, 24.59], [0.12, 8.42, 23.37], [-2.88, 8.36, 23.33], [-1.47, 10.97, 23.34], [-1.41, 12.77, 21.19], [1.66, 12.75, 21.19], [0.11, 10.16, 21.18], [1.65, 4.02, 33.64], [3.2, 1.42, 33.64], [4.72, 0.65, 32.72], [1.76, 0.51, 32.72], [3.08, 3.11, 32.71], [3.18, 4.9, 30.46], [6.21, 4.93, 30.47], [4.76, 2.34, 30.47], [1.65, 4.04, 29.26], [4.71, 4.04, 29.26], [3.19, 3.19, 28.04], [6.19, 3.15, 28.03], [4.76, 5.75, 28.03], [4.71, 2.32, 25.81], [1.7, 2.36, 25.83], [-1.46, 12.75, 25.83], [1.64, 4.06, 24.6], [3.19, 1.47, 24.6], [4.71, 0.62, 23.37], [1.71, 0.57, 23.36], [3.12, 3.16, 23.34], [3.2, 4.98, 21.23], [6.22, 4.98, 21.18], [4.71, 2.36, 21.18], [6.24, 6.61, 33.64], [-1.4, 4.02, 33.64], [0.12, 3.25, 32.72], [6.35, 3.11, 32.72], [-1.51, 5.71, 32.71], [-1.41, 7.5, 30.46], [1.61, 7.53, 30.47], [0.17, 4.94, 30.47], [6.25, 6.64, 29.26], [0.12, 6.64, 29.26], [-1.41, 5.79, 28.04], [1.6, 5.75, 28.03], [0.17, 8.35, 28.03], [0.11, 4.92, 25.81], [6.3, 4.96, 25.83], [7.72, 2.36, 25.83], [6.24, 6.67, 24.59], [-1.41, 4.06, 24.59], [0.12, 3.21, 23.37], [6.3, 3.17, 23.34], [-1.46, 5.76, 23.34], [-1.37, 7.55, 21.18], [1.64, 7.55, 21.22], [0.14, 4.95, 21.2]], "largest_force_eV_per_A": 0.016}, "run_times": ["structure search with the learned potential PET-MAD and D3 (144 atoms): 153 s on 16 vCPUs (Intel Xeon).", "r²SCAN+rVV10 relaxation of a slab in our DFT code, 3 runs (24 to 144 atoms): 56 to 2,669 s each on 16 vCPUs (Intel Xeon).", "r²SCAN+rVV10 single point of a slab in our DFT code, 2 runs (144 atoms): 1,105 to 1,124 s each on 60 vCPUs (Intel Xeon).", "r²SCAN+rVV10 single point of a slab in our DFT code (24 atoms): 79 s on 16 vCPUs (Intel Xeon).", "r²SCAN+rVV10 relaxation of a slab in our DFT code, 4 runs (120 to 144 atoms): 139 to 494 s each on 16 vCPUs (Intel Xeon).", "r²SCAN+rVV10 single point of a slab in our DFT code, 3 runs (120 atoms): 146 to 354 s each on 16 vCPUs (AMD EPYC, Intel Xeon).", "r²SCAN+rVV10 single point of a slab in our DFT code (144 atoms): 236 s on 60 vCPUs (AMD EPYC)."]}